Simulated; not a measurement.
{"formula": "Li2PaTiSe4", "space_group": "P2/m", "property": "Bader charges", "method": {"name": "r²SCAN, with Bader's analysis of the density", "program": "our DFT code", "known_error": "In our tests on over 100 crystals, our DFT code's and VASP's mean charges of an element differed by 0.01 e in the median, and by about 0.3 e at most, in perchlorates, where our DFT code's match a calculation with all the electrons."}, "notes": ["A Bader charge is not an oxidation state: in a salt it's usually smaller, and in an alloy it also counts how the atoms share the space.", "Our own script averages the atoms' charges, and gives any maximum of the density on a bond between two like atoms of a non-metal or metalloid to those atoms.", "Electrons between the atoms, as in an electride, count as an atom's unless the density has a maximum there.", "The values leave out spin–orbit coupling.", "The remaining notes are on the crystal's structure and ground state.", "Few compounds of Pa have been made, so a missing competing phase is likelier than usual.", "A partly filled 5f shell has several states in r²SCAN, and a calculation can end in one that is up to 0.1 eV per atom above the lowest, with another gap and another ranking of the magnetic orders.", "r²SCAN puts the filled 5f levels of protactinium too high and the empty ones too low, which can close a gap.", "r²SCAN can give a metal moments that are too large, or that the real one lacks, and can choose the wrong order."], "caution": "The crystal's structure or ground state is in some doubt; see the notes after the results.", "values": {"mean_charges_e": {"Li": 0.91, "Pa": 1.97, "Ti": 1.45, "Se": -1.31}, "mean_basin_volumes_Å3": {"Li": 3.9, "Pa": 20.8, "Ti": 12.2, "Se": 32.8}}, "structure": {"cell": {"a": 6.675, "b": 3.899, "c": 6.963, "beta": 108.41}, "sites": [["Li", "1a", 0, 0, 0], ["Li", "1e", 0.5, 0.5, 0], ["Pa", "1f", 0, 0.5, 0.5], ["Ti", "1g", 0.5, 0, 0.5], ["Se", "2m", 0.2648, 0, 0.7583], ["Se", "2n", 0.2682, 0.5, 0.2581]], "relaxed_in": "r²SCAN", "starting_structure": "a calculated one from the Alexandria database"}, "ground_state": {"method": "r²SCAN", "program": "our DFT code", "energy_above_hull_meV_per_atom": 0, "magnetic_order": "antiferromagnetic"}, "notes_on_the_results": {"notes": ["The remaining notes are on the crystal's structure and ground state.", "The ground state's moments on protactinium are the spins alone, without the orbital moments that spin–orbit coupling brings. The real moments on protactinium, and their order, may be quite different, or they may vanish.", "The ground state's bands, in r²SCAN, touch or overlap only slightly, and that functional can close a real gap."]}, "run_times": {"this_property": ["Our DFT code, r²SCAN single point with Bader charges (16 atoms, 280 k-points, spin-polarised): 51 s on 16 vCPUs (Intel Xeon)."]}}